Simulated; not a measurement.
{"property": "capture of carriers at a defect's level", "host": "germanium", "formula": "Ge", "space_group": "Fd-3m", "defect": "As on a site of Ge next to P on a site of Ge", "symbol": "As_Ge–P_Ge", "level": "(+1/0)", "method": "Every value is calculated by DFT, and not measured, in our plane-wave PAW DFT code. Each is under its method's name: the screened hybrid HSE06; DD-r²SCAN, which is r²SCAN with a share of 1/ε∞ = 0.065 of unscreened exact exchange; the middle-range hybrid HISS; or plain r²SCAN, whose gap is too narrow. The cell has 216 sites, on the measured lattice (at 298 K, doi:10.1107/S0021889875010965), with a shifted 2×2×2 k-mesh and smooth cutoffs centred on 360 eV (HSE06 and HISS) and 390 eV (DD-r²SCAN and r²SCAN). The defect's runs and the band edges take large frozen cores for Ge. Each charge's start came from a search of many sites, shapes and spins in r²SCAN and HSE06, on an earlier build. HSE06 relaxed those starts. To find two states that a downhill path joins, one charge's structure is then given the other charge and relaxed. Each method relaxed both states at those spins, and followed each along the line through the minima, with closed shells kept unpolarised. Lower electronic states were searched for at both minima's structures, and not at the other points. The points take a looser SCF tolerance than the default, which moved a test's energy by under 0.2 meV. Where the carrier leaves its orbital on the defect, the difference of the two curves is extended as a straight line. Levels have Kumagai and Oba's correction (Phys. Rev. B 89, 195205), and count from that method's own band edges. Cross-sections follow Alkauskas, Yan and Van de Walle (Phys. Rev. B 90, 075202), on each method's anharmonic curves. All take HSE06's electron–phonon coupling with the bands within 26 meV of the edge, uncorrected for the cell's charge, and a point charge's Sommerfeld factor at HSE06's harmonic mean mass. That analysis is by our own code. There is no spin–orbit coupling, dispersion term, vibrational entropy or narrowing of the gap by vibrations.", "lab_check": {"result": "This kind missed most of the marks that were set before it was compared with measurements. Only its levels passed. The figures are HSE06's, mostly for Si, Ge and GaN, and no gate oxide or silicon nitride was checked.", "levels": "Passed in HSE06 and DD-r²SCAN, and missed in the other two. 55 of 57 were found, and missed by 0.13 eV on average (10% of the gap), and by up to 0.67. DD-r²SCAN's missed by 0.13, HISS's by 0.18 and r²SCAN's by 0.28. Differences within a host missed by 0.14 eV, which is 90% of their mean size, though those over 0.2 eV had the right sign in 93% of pairs. The only three in oxides (Ga₂O₃ and ZnO) were all about 0.4 eV too shallow (34 to 71% of their depth). HSE06's gaps of GaN and AlN are 8% too narrow, and the other hybrids' 5 to 16% too wide. Oxides' gaps may be further off.", "relaxation_energies": "Missed. 20 were too large by 0.17 eV on average (53% of the measured mean), as an offset and not a factor, and the other hybrids' were larger still. In GaN about 0.07 eV of that comes from how the measured ones are defined. Changes within a host were good to 28%, and those over 0.1 eV had the right sign in 96% of pairs. Ten phonon energies were 37% too low, largely as they leave out the ions beyond the cell.", "light": "Missed. All 16 energies were too low, by 0.45 eV on average (17%; DD-r²SCAN's missed by 12% and HISS's by 11%) and by up to 1.3 in ZnO, though changes over 0.2 eV within a host all had the right sign. Ten widths in GaN were within 11% on average, but their order was unreliable.", "cross_sections": "Missed badly. 30 of 44 got a value. The 16 that release under three times their relaxation energy were off by a median factor of 10, and by up to 10⁵. The other 14 were off by a median factor of about 6,000, and by up to 10¹⁰ or more, nearly all too low, as were all 7 at attractive centres.", "barriers": "Missed. The cross-sections' own had a value for only 11, which missed by 0.02 eV on average, or as much as their size. Of the 16 classical barriers on the curves, 8 were under 0.1 eV, and the rest were 0.12 to 2.3 eV. So a high barrier or a small cross-section here doesn't show that the real capture is slow."}, "known_error": "A random sample, of 69 levels of 25 defects, was repeated in HSE06 in a cell about twice as large, at one k-point. In gaps over 2 eV the levels moved by 0.3% of the gap on average, the relaxation energies by 1.5% of their mean and the barriers by 5% of theirs. In narrower gaps those were 1.3%, 7% and 27%, the last mostly in a few cases. Cross-sections typically moved under twofold, but at worst by over 10⁵ (in Ge). By the later, fuller set of those repeats, about one in nine distances between the minima, and one in seven Huang–Rhys factors, moved by 10% or more. Searching 26 crossings in all coordinates changed their barriers by about 20% of their mean, and lowered 5 by over 0.1 eV. In a small cell, VASP's HSE06 repeated 172 sums of the two relaxation energies to 0.3% of their mean in the wider gaps, and to 0.5% in the narrower. In one more it ended in another electronic state, and was 55% higher. A barrier that rests on an extended curve is rough. Searching 61 defects again, with three times the random moves, found a lower state at 7 of their 183 stable charges (4%).", "definitions": "Q is the mass-weighted distance along the straight line from the higher charge's minimum (x = 0) to the lower's (x = 1). A charge's relaxation energy is its energy at the other's structure above its own minimum. Its phonon energy is from the cell's curvature along Q about that minimum, and its Huang–Rhys factor counts the phonons in its relaxation. A barrier on the curves is the least classical energy at which the two states meet, with the carrier at its band's edge. Tunnelling or a crossing off the line can make a real activation energy far lower, and a repulsive centre's field adds to it. Marcus's is (released − λ)²/4λ, for the mean relaxation energy λ, where the two are within twofold. A capture is inverted if it releases more than the final charge's relaxation energy. Light's energies are vertical ones, between the level and that band's edge. They're given where they lie in the gap and both charges keep the carrier on the defect, and don't show that it glows. A width is at half height, for a Gaussian. It takes one vibration along the line for all those in the cell, and so is narrower than they would give wherever soft and stiff ones both take part. A cross-section is for direct capture by many phonons alone, into one final structure, and is the coefficient over √(3kT/m), with the density-of-states mass. It leaves out capture through excited or hydrogen-like states, other vibrations, Auger capture and light, so a real one can be far larger. The carrier is taken to be in its band, though many oxides trap holes by themselves. A host's atom between the sites, with an empty site beside it, has sometimes just swung aside by about 1 Å, with its bonds whole. A small v is a vacancy.", "notes_with_values_in_HSE06_unless_they_name_another_method": ["Some of these results are doubtful; see the notes after them."], "band_gap_eV": {"HSE06": 0.79, "DD-r²SCAN": 0.7, "HISS": 1.06, "r²SCAN": 0.45}, "level_above_valence_band_eV": {"HSE06": 0.43, "DD-r²SCAN": 0.39, "HISS": 0.58, "r²SCAN": 0.25}, "distance_between_the_minima_u½Å": {"HSE06": 2.52, "DD-r²SCAN": 2.33, "HISS": 2.48, "r²SCAN": 2.11}, "longest_move_of_an_atom_Å": {"HSE06": 0.25, "DD-r²SCAN": 0.24, "HISS": 0.25, "r²SCAN": 0.21}, "states": [{"charge": 1, "net_spin_μB": 1, "structure_in_HSE06": "One As lies on a 4-fold site of Ge, with 3 Ge at 2.47 Å and 1 P at 2.70 Å. One P lies on a 4-fold site of Ge, with 3 Ge at 2.37 Å and 1 As at 2.70 Å. Those two atoms are 2.70 Å apart.", "relaxation_energy_eV": {"HSE06": 0.17, "DD-r²SCAN": 0.15, "HISS": 0.2, "r²SCAN": 0.12}, "phonon_energy_meV": {"HSE06": 16, "DD-r²SCAN": 16, "HISS": 17, "r²SCAN": 16}, "Huang_Rhys_factor": {"HSE06": 11.0, "DD-r²SCAN": 9.6, "HISS": 12.0, "r²SCAN": 7.4}}, {"charge": 0, "net_spin_μB": 0, "structure_in_HSE06": "One As lies on a 4-fold site of Ge, with 3 Ge at 2.45 Å and 1 P at 2.93 Å. One P lies 0.46 Å from a 4-fold site of Ge, with 3 Ge at 2.31 Å and 1 As at 2.93 Å. Those two atoms are 2.93 Å apart.", "relaxation_is_a_rough_one_from_an_extended_curve_in": "r²SCAN", "relaxation_energy_eV": {"HSE06": 0.14, "DD-r²SCAN": 0.11, "HISS": 0.18, "r²SCAN": 0.07}, "phonon_energy_meV": {"HSE06": 14, "DD-r²SCAN": 14, "HISS": 16, "r²SCAN": 12}, "Huang_Rhys_factor": {"HSE06": 10.0, "DD-r²SCAN": 8.3, "HISS": 12.0, "r²SCAN": 5.8}}], "electron_capture": {"reaction": "As_Ge–P_Ge(+1) + e⁻ → As_Ge–P_Ge(0)", "centre": "attractive", "energy_released_eV": {"HSE06": 0.36, "DD-r²SCAN": 0.32, "HISS": 0.48, "r²SCAN": 0.2}, "barrier_rests_on_an_extended_curve_in": "HSE06, DD-r²SCAN, HISS and r²SCAN", "barrier_on_the_curves_eV": {"HSE06": 0.12, "DD-r²SCAN": 0.15, "HISS": 0.15, "r²SCAN": 0.08}, "Marcus's_barrier_eV": {"HSE06": 0.07, "DD-r²SCAN": 0.06, "HISS": 0.11, "r²SCAN": 0.03}, "emitted_light_eV": {"HSE06": 0.22, "DD-r²SCAN": 0.2, "HISS": 0.3}, "its_width_at_0_K_eV": {"HSE06": 0.09, "DD-r²SCAN": 0.08, "HISS": 0.12}, "absorbed_light_that_frees_the_carrier_eV": {"HSE06": 0.54, "DD-r²SCAN": 0.47, "HISS": 0.68, "r²SCAN": 0.32}, "doubts_on_the_cross_section": "An attractive centre often captures much faster through its hydrogen-like states.", "direct_multiphonon_cross_section_at_300_K_cm²": {"HSE06": 7e-15, "DD-r²SCAN": 4.1e-15, "HISS": 2.2e-15, "r²SCAN": 3.2e-14}, "its_range_among_the_hybrids_in_decades": 0.5, "in_HSE06": {"coupling_eV_per_u½Å": 0.026, "coupling_taken_at": "As_Ge–P_Ge(0)", "Sommerfeld_factor_at_300_K": 3.8, "coefficient_at_300_K_cm³_per_s": 1.8e-07, "cross_section_cm²": {"150 K": 1.1e-15, "450 K": 1.5e-14}, "its_activation_energy_near_300_K_eV": 0.06}}, "hole_capture": {"reaction": "As_Ge–P_Ge(0) + h⁺ → As_Ge–P_Ge(+1)", "centre": "neutral", "energy_released_eV": {"HSE06": 0.43, "DD-r²SCAN": 0.39, "HISS": 0.58, "r²SCAN": 0.25}, "barrier_rests_on_an_extended_curve_in": "r²SCAN", "barrier_on_the_curves_eV": {"HSE06": 0.09, "DD-r²SCAN": 0.08, "HISS": 0.21, "r²SCAN": 0.03}, "Marcus's_barrier_eV": {"HSE06": 0.11, "DD-r²SCAN": 0.12, "HISS": 0.2, "r²SCAN": 0.06}, "emitted_light_eV": {"HSE06": 0.25, "DD-r²SCAN": 0.23, "HISS": 0.38, "r²SCAN": 0.13}, "its_width_at_0_K_eV": {"HSE06": 0.12, "DD-r²SCAN": 0.12, "HISS": 0.13}, "absorbed_light_that_frees_the_carrier_eV": {"HSE06": 0.57, "DD-r²SCAN": 0.5, "HISS": 0.77}, "direct_multiphonon_cross_section_at_300_K_cm²": {"HSE06": 5e-16, "DD-r²SCAN": 7.2e-16, "HISS": 1.9e-17, "r²SCAN": 1.7e-15}, "its_range_among_the_hybrids_in_decades": 1.6, "in_HSE06": {"coupling_eV_per_u½Å": 0.018, "coupling_taken_at": "As_Ge–P_Ge(0)", "Sommerfeld_factor_at_300_K": 1.0, "coefficient_at_300_K_cm³_per_s": 9.4e-09, "cross_section_cm²": {"150 K": 7.7e-17, "450 K": 9.7e-16}, "its_activation_energy_near_300_K_eV": 0.05}}, "agreement_between_methods": {"the_level_lies": {"in the gap's upper half": "HSE06, DD-r²SCAN, HISS and r²SCAN"}, "the_lower_barrier_on_the_curves_is": {"neither, within 0.05 eV or both too high": "HSE06", "the hole's": "DD-r²SCAN and r²SCAN", "the electron's": "HISS"}, "the_electron's_capture_is": {"inverted": "HSE06, DD-r²SCAN, HISS and r²SCAN"}, "the_hole's_capture_is": {"inverted": "HSE06, DD-r²SCAN, HISS and r²SCAN"}, "range_of_λ_among_the_hybrids_as_percent_of_its_mean": 36}, "atoms_in_HSE06": {"orbital_that_takes_the_carrier": "By Löwdin's projections at x = 0.5 and one k-point, which can make like atoms differ, it has 30% on P1 (mostly p) and 22% on As1 (mostly p), and 9% on the half of the atoms that is furthest from the defect.", "bonds_and_near_distances_that_change_most_Å_from_+1_to_0": ["As1–P1 2.699 → 2.926", "Ge3–P1 2.370 → 2.315", "Ge2–P1 2.370 → 2.315", "Ge1–P1 2.370 → 2.315", "Ge6–As1 2.472 → 2.449", "Ge3–Ge7 2.443 → 2.419"], "columns": "atom | place at x = 0, in Å from the defect's middle | move to x = 1, in Å | moments at x = 0 and 1, in μB", "nearest_atoms": ["As1 | 0.78 -0.78 0.78 | -0.01 0.01 -0.01 | 0.22 0.00", "P1 | -0.78 0.78 -0.78 | -0.14 0.14 -0.14 | 0.27 0.00", "Ge1 | -2.10 2.10 0.69 | -0.03 0.03 -0.04 | 0.02 0.00", "Ge2 | -2.10 -0.69 -2.10 | -0.03 0.04 -0.03 | 0.02 0.00", "Ge3 | 0.69 2.10 -2.10 | -0.04 0.03 -0.03 | 0.02 0.00", "Ge4 | -0.63 -2.21 2.21 | 0.07 -0.01 0.01 | 0.04 0.00", "Ge5 | 2.22 -2.22 -0.63 | 0.01 -0.01 0.07 | 0.04 0.00", "Ge6 | 2.21 0.63 2.22 | 0.01 -0.07 0.01 | 0.04 0.00", "Ge7 | -0.70 3.52 -3.52 | 0.01 0.03 -0.03 | 0.02 0.00"]}, "curves_in_HSE06": {"columns": "x | Q in u½Å | the cell's energy in eV above its own minimum, of As_Ge–P_Ge(+1) | of As_Ge–P_Ge(0). Brackets mark a point that the curve leaves out, as one charge's electrons are changing their state there or before it, and a dash one that wasn't obtained.", "points": ["-3.34 | -8.42 | 2.636 | –", "-3.03 | -7.64 | 1.916 | –", "-1.86 | -4.69 | 0.510 | –", "-0.87 | -2.20 | 0.137 | (0.396)", "0.00 | 0.00 | 0.000 | 0.143", "0.25 | 0.63 | 0.011 | 0.082", "0.50 | 1.26 | 0.045 | 0.037", "0.75 | 1.89 | 0.100 | 0.009", "1.00 | 2.52 | 0.174 | 0.000", "1.97 | 4.98 | 0.608 | 0.133", "3.10 | 7.81 | (1.220) | 0.564", "4.32 | 10.89 | – | 1.301", "5.54 | 13.97 | – | 2.341"]}, "host_crystal": {"primitive_cell_Å": ["0.0000 2.8289 -2.8289", "-2.8285 -2.8288 0.0000", "0.0000 2.8289 2.8289"], "supercell_matrix": [[3, 6, 3], [3, 0, 3], [3, 0, -3]], "nearest_image_Å": 17, "means_over_directions_in_HSE06": {"optical_permittivity": 15.36, "static_permittivity": 15.4}, "masses_of_one_band_and_valley_in_HSE06": {"electron": {"density_of_states": 0.21, "harmonic_mean": 0.12}, "hole": {"density_of_states": 0.39, "harmonic_mean": 0.077}}}, "notes_on_the_results": {"notes_with_values_in_HSE06_unless_they_name_another_method": ["This As_Ge–P_Ge(0) lies 0.08 eV above the lowest that was found at that charge, and so is metastable. The level between the two charges' lowest states is at 0.35 eV from the valence band's edge.", "In the search for starts this pair at +1 lay above its separated parts at every Fermi level, so there it isn't bound, and would last only while they can't move."]}, "run_times": ["HSE06 relaxation and search for lower electronic states in our DFT code, 4 runs (216 atoms): 38 to 46 s each on one H100.", "HSE06 in our DFT code: both charges' relaxations, the points of both curves, and the searches for lower electronic states (216 atoms): 365 s on one H100.", "HSE06 relaxation of the perfect supercell, and band edges in the primitive cell, in our DFT code (216 atoms): 15 s on one H100.", "HSE06 electron–phonon couplings with the band edges in our DFT code (216 atoms): 97 s on one H100.", "DD-r²SCAN in our DFT code: both charges' relaxations, the points of both curves, and the searches for lower electronic states (216 atoms): 582 s on one H100.", "DD-r²SCAN relaxation of the perfect supercell, and band edges in the primitive cell, in our DFT code (216 atoms): 21 s on one H200.", "HISS in our DFT code: both charges' relaxations, the points of both curves, and the searches for lower electronic states (216 atoms): 415 s on one H100.", "HISS relaxation of the perfect supercell, and band edges in the primitive cell, in our DFT code (216 atoms): 36 s on one H200.", "r²SCAN in our DFT code: both charges' relaxations, the points of both curves, and the searches for lower electronic states (216 atoms): 3,858 s on 32 vCPUs (Intel Xeon 6975P-C).", "r²SCAN relaxation of the perfect supercell, and band edges in the primitive cell, in our DFT code (216 atoms): 46 s on 32 vCPUs (AMD EPYC)."]}